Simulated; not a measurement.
{"formula": "Ca3Al2Si3O12", "space_group": "Ia-3d", "property": "self-trapping of a carrier as a small polaron", "of": {"carrier": "electron"}, "method": {"name": "r²SCAN supercell at one k-point, searched from several distortions in PBEsol, with the carrier's self-interaction avoided by taking its energy from an orbital of the distorted, neutral cell and its forces from a run with a twentieth of it, and corrected for the cell's size", "program": "VASP 6.6.1, with our DFT code for the permittivities, and pydefect 0.10.1 for the correction", "known_error": "In 34 cases in oxides and halides, of which only three were free holes, it agreed with measurement on whether a carrier traps itself."}, "notes": ["The supercell has 80 atoms, and its images lie 10.3 Å apart. In that cell, at one mean-value k-point, away from Γ, VASP relaxed two starting distortions with PBEsol, and then with r²SCAN the lowest that stayed localised. In r²SCAN, at that k-point, the undistorted cell's lowest empty orbital is 63% on Ca, 22% on O and 14% on Si, counting only what lies within spheres about the atoms, which would miss much of it if it is s-like. The electron's level is the energy of the lowest empty orbital of the distorted, neutral cell.", "The remaining notes are on the crystal's structure and ground state.", "The gap in r²SCAN is typically 20 to 30% too narrow, by our tests."], "caution": "Some of these results are doubtful; see the notes after them.", "values": {"trapping_energy_eV": null}, "structure": {"cell": {"a": 11.846}, "sites": [["Ca", "24c", 0.125, 0, 0.25], ["Al", "16a", 0, 0, 0], ["Si", "24d", 0.375, 0, 0.25], ["O", "96h", 0.0383, 0.0451, 0.6512]], "relaxed_in": "r²SCAN", "starting_structure": "a measured one from the Crystallography Open Database"}, "ground_state": {"method": "r²SCAN", "program": "our DFT code", "energy_above_hull_meV_per_atom": 0, "magnetic_order": "none"}, "notes_on_the_results": {"notes": ["The numbers below aren't settled, and the electron may not be trapped at all, since it is spread over many atoms, and bound only by the correction for the cell's size.", "The electron may trap itself, but gains only 0.06 eV over a free one at the conduction-band bottom, which is within this method's error. Its level lies 0.70 eV below that edge, and the distortion costs 0.64 eV of that.", "21% of its orbital is on one Ca, with 40% in all on two more Ca nearby. The first Ca's 8 bonds to O, of 2.33 to 2.49 Å, change by between −0.01 and +0.05 Å.", "These energies already include pydefect's correction for the cell's small size, mostly for the ions' polarisation beyond it. It lowers the electron's energy by 0.39 eV and deepens its level by 0.78 eV, but those parts depend on the supercell, and only the totals belong to the crystal. The correction uses a high-frequency permittivity of 3.1, and a static permittivity of 8.6.", "Hopping barrier: not settled, since at a hop's midpoint the carrier spreads too far for this cell to show whether it is still bound."]}, "run_times": {"this_property": ["Our DFT code, r²SCAN single point (80 atoms, 3×3×3 k-mesh): 8 s on 16 vCPUs (AMD EPYC).", "Our DFT code, r²SCAN DFPT Γ-point phonons, permittivity and Born charges with their ground state (80 atoms, 3×3×3 k-mesh, further k-points of its own for the field's response): 9.0 min on 16 vCPUs (Intel Xeon).", "pydefect, finite-size charge corrections, 5 runs: 2 to 3 s each on 4 vCPUs (AMD EPYC), summing to 14 s."]}}